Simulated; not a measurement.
{"formula": "Tb3Ru2Ge3", "space_group": "Cmcm", "property": "Mössbauer parameters", "of": {"nucleus": "99Ru"}, "method": {"name": "r²SCAN", "program": "our DFT code", "known_error": "In our tests its isomer shifts missed 11 measured ones by 0.06 mm/s on average, of a range of 1.9."}, "notes": ["The parameters are for atoms at rest. Velocities are for the γ ray of 89.4 keV. The coupling is eQVzz, for the excited level's tabulated quadrupole moment Q of +231 mb (Stone, IAEA, INDC(NDS)-0833, 2021).", "The isomer shift is against Ru metal, from the density at the nucleus by a straight line that is fitted to the measured shifts of 11 sites. Four of those are complex ions, which we calculated in salts of our own choice. We haven't compared this nucleus's calculated couplings with measured ones. Any hyperfine field from the 4f moments of Tb is left out.", "The remaining notes are on the crystal's structure and ground state.", "Tb is calculated as trivalent, with its 4f electrons held in the core, so their moment and levels are left out. Its PAW file is pslibrary's, regenerated with an added f projector that was set by agreement with VASP."], "values": {"sites": {"Ru": {"isomer_shift_mm_per_s": -0.39, "quadrupole_coupling_mm_per_s": -0.44, "Vzz_1e21_V_per_m2": -5.72, "asymmetry": 0.49, "Vzz_axis": "at 62° to its shortest bond (to Ge)"}}}, "structure": {"cell": {"a": 4.248, "b": 10.872, "c": 13.965}, "sites": [["Tb", "4c", 0, 0.1457, 0.25], ["Tb", "8f", 0, 0.4206, 0.1126], ["Ru", "8f", 0, 0.286, 0.5817], ["Ge", "4c", 0, 0.8339, 0.25], ["Ge", "8f", 0, 0.118, 0.0405]], "relaxed_in": "r²SCAN", "starting_structure": "a calculated one from the Materials Project"}, "ground_state": {"method": "r²SCAN", "program": "our DFT code", "energy_above_hull_meV_per_atom": 18, "magnetic_order_without_4f_moments": "none"}, "notes_on_the_results": {"notes": ["By Löwdin's projections, Ru's d orbitals hold 7.47 electrons, and dxy + dx²−y² − (dxz + dyz)/2 − dz² is −0.12, with z along the axis of Vzz. These counts move charge from anions to cations, so they compare only between sites with like neighbours, and to about 0.03 electron. A positive imbalance makes Vzz more positive, but uneven p orbitals, which aren't counted, often outweigh it."]}, "run_times": {"this_property": ["Our DFT code, r²SCAN single point with electric field gradients, 2 runs (16 atoms): 19 s (288 k-points) and 37 s (648 k-points) on 16 vCPUs (AMD EPYC).", "Our DFT code, r²SCAN single point (16 atoms, 288 k-points): 23 s on 16 vCPUs (AMD EPYC).", "Together these used 21 vCPU-minutes."]}}